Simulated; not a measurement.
{"formula": "In2Te2S", "space_group": "Imm2", "property": "Seebeck coefficient against doping and temperature", "of": {"carriers": "holes"}, "method": {"name": "Boltzmann equation at a constant relaxation time, on r²SCAN's bands with spin–orbit coupling and without rVV10", "program": "The DFT code and BoltzTraP2 26.3.1"}, "notes": ["BoltzTraP2 interpolated the bands from 319 k-points that symmetry leaves distinct, and misses further points near the edges by about 1 meV.", "Each mass is that of one parabolic band with as many holes and the same conductivity or Seebeck coefficient.", "The values without an axis are for grains of all orientations side by side.", "While one sign of carrier conducts, the coefficient depends on how the relaxation time changes with energy, and not on its length. The second set of values has scattering in proportion to the density of states, which in doped crystals missed measurements by more, nearly always falling short, and sometimes had the wrong sign.", "Doping only moves the Fermi level in the static crystal's bands, which is crude at 10²¹ per cm³. Phonon drag and polarons are left out, and whether the crystal can be so doped or so heated isn't calculated.", "The remaining notes are on the crystal's structure and ground state.", "The gap in r²SCAN+rVV10 is typically 20 to 30% too narrow, by our tests.", "With spin–orbit coupling a gap in r²SCAN+rVV10 is usually too narrow, so it needn't be nearer the real one than the gap without."], "caution": "Some of these results are doubtful; see the notes after them.", "values": {"net_doping_per_cm3": [1e+18, 1e+19, 1e+20, 1e+21], "seebeck_coefficient_microvolt_per_K": {"300 K": [417, 235, 121, 61], "600 K": [587, 394, 227, 115], "900 K": [687, 491, 305, 154]}, "seebeck_coefficient_with_scattering_by_density_of_states_microvolt_per_K": {"300 K": [318, 136, 29, 3], "600 K": [449, 256, 96, 25], "900 K": [534, 343, 163, 52]}, "seebeck_coefficient_by_axis_microvolt_per_K": {"a": {"300 K": [414, 235, 136, 67], "600 K": [606, 413, 248, 120], "900 K": [705, 509, 321, 159]}, "b": {"300 K": [409, 225, 107, 53], "600 K": [565, 371, 206, 102], "900 K": [664, 468, 283, 141]}, "c": {"300 K": [446, 264, 134, 67], "600 K": [612, 417, 243, 126], "900 K": [707, 511, 322, 165]}}, "conductivity_over_relaxation_time_1e18_per_ohm_m_s": {"300 K": [0.051, 0.47, 3.5, 27], "600 K": [0.035, 0.35, 3.1, 25], "900 K": [0.029, 0.28, 2.7, 23]}, "conductivity_over_relaxation_time_by_axis_1e18_per_ohm_m_s": {"a": {"300 K": [0.037, 0.33, 2.5, 25], "600 K": [0.027, 0.27, 2.5, 24], "900 K": [0.024, 0.24, 2.4, 22]}, "b": {"300 K": [0.086, 0.79, 5.3, 32], "600 K": [0.053, 0.51, 4.4, 29], "900 K": [0.038, 0.38, 3.5, 26]}, "c": {"300 K": [0.03, 0.29, 2.7, 23], "600 K": [0.026, 0.26, 2.5, 22], "900 K": [0.023, 0.23, 2.3, 21]}}, "undoped_seebeck_coefficient_microvolt_per_K": {"900 K": -492}, "undoped_seebeck_coefficient_with_scattering_by_density_of_states_microvolt_per_K": {"900 K": -711}, "undoped_seebeck_coefficient_by_axis_microvolt_per_K": {"a": {"900 K": -493}, "b": {"900 K": -534}, "c": {"900 K": -408}}, "undoped_conductivity_over_relaxation_time_1e18_per_ohm_m_s": {"900 K": 0.0014}, "undoped_conductivity_over_relaxation_time_by_axis_1e18_per_ohm_m_s": {"a": {"900 K": 0.0013}, "b": {"900 K": 0.002}, "c": {"900 K": 0.001}}, "undoped_carriers_of_each_sign_per_cm3": {"900 K": 1.1e+16}, "fermi_level_below_the_valence_band_top_eV": {"300 K": [-0.06, 0.01, 0.1, 0.28], "600 K": [-0.2, -0.08, 0.06, 0.25], "900 K": [-0.38, -0.2, -0.01, 0.22]}, "conductivity_mass_in_electron_masses": {"300 K": [0.55, 0.6, 0.81, 1.1], "600 K": [0.8, 0.81, 0.9, 1.1], "900 K": [0.99, 0.99, 1.0, 1.2]}, "seebeck_mass_in_electron_masses": {"300 K": [0.55, 0.6, 0.98, 2.1], "600 K": [1.0, 1.1, 1.3, 2.1], "900 K": [1.5, 1.5, 1.6, 2.1]}, "highest_power_factor_over_relaxation_time_1e10_W_per_m_K2_s": {"300 K": 10, "600 K": 33, "900 K": 54}, "doping_at_that_power_factor_per_cm3": {"300 K": 1e+21, "600 K": 1e+21, "900 K": 1e+21}, "seebeck_coefficient_at_that_power_factor_microvolt_per_K": {"300 K": 61, "600 K": 115, "900 K": 154}, "with_a_coefficient_of_at_least_100_microvolt_per_K": {"highest_power_factor_over_relaxation_time_1e10_W_per_m_K2_s": {"300 K": 6.6}, "doping_at_that_power_factor_per_cm3": {"300 K": 2e+20}, "seebeck_coefficient_at_that_power_factor_microvolt_per_K": {"300 K": 100}}, "gap_of_these_bands_eV": 1.31}, "structure": {"cell": {"a": 4.362, "b": 12.73, "c": 5.889}, "sites": [["In", "4d", 0, 0.1507, 0], ["Te", "4d", 0, 0.3532, 0.1906], ["S", "2a", 0, 0, 0.2505]], "relaxed_in": "r²SCAN+rVV10", "starting_structure": "a calculated one, made by putting other elements into a structure from the Materials Project or the Crystallography Open Database and relaxing it with the learned potential PET-OMat"}, "ground_state": {"method": "r²SCAN+rVV10", "program": "dft", "energy_above_hull_meV_per_atom": 45, "magnetic_order": "none"}, "notes_on_the_results": {"notes": ["The bands have a gap of 1.31 eV, against a gap of 1.49 eV without spin–orbit coupling.", "Within 0.3 eV of their top, the valence bands have maxima at Γ (one valley) and at a point near k = (0.03, 0.01, 0) (2 valleys, in one spin–orbit branch, 0.13 eV lower). Here k is in the reciprocal axes of the conventional cell. Valleys with a barrier of under 15 meV between them count as one. Where the coupling parts the spins, a valley that is named for a point may lie beside it.", "The undoped values hang on the gap, and the coefficient above all on the assumption that electrons and holes have the same relaxation time. At 900 K they hold only for a perfect crystal, since a real one's defects can outnumber so few carriers. At 300 and 600 K the gap is too wide for the sums to give them.", "The highest power factor is sought among the dopings of 10¹⁷ to 10²¹ per cm³ that give the coefficient the carriers' own sign, and leave the Fermi level within 0.5 eV of the gap. At 300, 600 and 900 K it is still rising at one of those limits. At 300 K its coefficient is under 100 μV/K in size, so the carriers' own conduction of heat would leave a poor thermoelectric."], "on_the_method": {"known_error": "In our only tests with gaps over 1 eV in r²SCAN, on three oxides and TiCoSb, whose gaps reach 2.2 eV, it fell short of all 14 measured coefficients, typically by a third."}}, "run_times": {"this_property": ["r²SCAN single point, 2 runs (5 atoms): 10 s (240 k-points) and 12 s (64 k-points) on 4 vCPUs (AMD EPYC).", "r²SCAN single point with band energies, 2 runs (5 atoms, 64 k-points): 9 s (bands at 22 k-points) and 14 s (bands at 78 k-points) on 4 vCPUs (AMD EPYC).", "r²SCAN+SOC single point with band energies, 3 runs (5 atoms, 64 k-points): from 12 s (bands at 48 k-points) to 29 s (bands at 158 k-points) on 16 vCPUs (AMD EPYC), summing to 64 s.", "r²SCAN+SOC single point with band energies (5 atoms, 64 k-points, bands at 25 k-points): 24 s on 4 vCPUs (AMD EPYC).", "BoltzTraP2, band interpolation and Boltzmann transport (5 atoms, 10 bands, 319 irreducible k-points): 25 s on 4 vCPUs (AMD EPYC).", "BoltzTraP2, band interpolation and search for valleys (5 atoms, 10 bands, 319 irreducible k-points): 17 s on 4 vCPUs (AMD EPYC).", "Together these used 24 vCPU-minutes."]}}